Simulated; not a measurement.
{"formula": "YIrF7", "space_group": "P2_1/c", "property": "relaxed structure and formation energy", "method": {"name": "r²SCAN", "program": "Our DFT code, and our DFT code for spin–orbit coupling, in r²SCAN's locally collinear form", "known_error": "On oxides and halides in our tests, it missed measured formation enthalpies by 0.07 eV per atom and volumes by 1% on average. Its competing phases and elements may have used one too. Put on one zero, their energies agreed within 0.13 meV per atom in nine of ten, but about one magnetic run in fifty ended in another state."}, "notes": ["A learned potential took the relaxation's first steps, and DFT finished it. No distortion of lower symmetry was looked for, except any that an order of spins or orbitals brings, so the crystal may be unstable against one.", "The values with spin–orbit coupling rest on a further run, with no atom moved and the spins started along c. All the others leave it out. In our tests on six compounds, our DFT code and VASP differed by 0.01 eV per atom on average in the coupling's effect on the formation energy.", "The hull is built from a list of measured and predicted phases of these elements, in the same method. Most of those were relaxed by a learned potential and then loosely by DFT, which in a few left the potential's cell as it was.", "In our tests the cohesive energies of 22 transition metals missed by 0.4 eV per atom on average, and a compound carries its elements' errors in proportion.", "A label such as F1 counts that element's sites, in the structure's order.", "The formation energy is relative to hcp Y (ferromagnetic in r²SCAN, unlike the real metal; the moments lower that metal by about 40 meV per Y atom), fcc Ir and F₂ molecules.", "Our list of phases has no other structure of this formula, so none was compared.", "The magnetic orders were compared without spin–orbit coupling, which is strong on Ir, and can change which is lowest.", "r²SCAN can choose the wrong magnetic order, or give one to a crystal that really has none."], "caution": "Some of these results are doubtful; see the notes after them.", "values": {"formation_energy_eV_per_atom": -2.909, "energy_above_hull_meV_per_atom": 0, "cohesive_energy_eV_per_atom": 4.84, "band_gap_eV": 0.64, "gap_is_direct": true, "least_direct_gap_eV": 0.64, "density_g_per_cm3": 5.4, "volume_Å3_per_atom": 14.15, "magnetic_order": "antiferromagnetic", "kind_of_order_is_decided_in_this_method": false, "net_moment_μB_per_formula_unit": 0.0, "formation_energy_with_spin_orbit_eV_per_atom": -2.943, "band_gap_with_spin_orbit_eV": 0.72, "dimensions_of_bonding": 3, "is_polar": false, "nearest_neighbours_Å": {"Ir–F": 1.92, "Y–F": 2.16}, "neighbours": {"Y": "8 F at 2.16 to 2.41 Å", "Ir": "6 F at 1.92 to 1.98 Å [IrF₆ octahedron]", "F1, F3, F4, F5, F6 and F7": "1 Ir at 1.92 to 1.98 Å and 1 Y at 2.23 to 2.41 Å", "F2": "2 Y at 2.16 and 2.18 Å (149° apart)"}, "lowest_mixture_of_other_formulas": [{"formula": "YF3", "space_group": "Pnma", "share_of_atoms": 0.444, "formation_energy_eV_per_atom": -4.486, "structure_is_from": "the Materials Project"}, {"formula": "IrF3", "space_group": "R-3c", "share_of_atoms": 0.296, "formation_energy_eV_per_atom": -1.534, "structure_is_from": "the Materials Project"}, {"formula": "IrF6", "space_group": "Pnma", "share_of_atoms": 0.259, "formation_energy_eV_per_atom": -1.634, "structure_is_from": "the Materials Project"}], "energy_above_that_mixture_meV_per_atom": -37}, "structure": {"cell": {"a": 8.79, "b": 5.517, "c": 11.79, "beta": 117.02}, "sites": [["Y", "4e", 0.1874, 0.2351, 0.2656], ["Ir", "4e", 0.2722, 0.7437, 0.0437], ["F", "4e", 0.028, 0.7437, 0.9503], ["F", "4e", 0.0296, 0.5885, 0.7302], ["F", "4e", 0.2527, 0.5538, 0.1736], ["F", "4e", 0.2728, 0.0377, 0.1389], ["F", "4e", 0.2795, 0.0578, 0.4551], ["F", "4e", 0.293, 0.5633, 0.416], ["F", "4e", 0.4835, 0.2377, 0.3586]], "relaxed_in": "r²SCAN", "before_relaxation": {"source": "a guess, made by putting other elements into another crystal's structure, and relaxing or resizing it with learned potentials", "space_group": "P2_1/c", "cell": {"a": 8.829, "b": 5.487, "c": 11.904, "beta": 117.84}, "sites": [["Y", "4e", 0.1848, 0.2402, 0.2649], ["Ir", "4e", 0.2736, 0.7434, 0.0433], ["F", "4e", 0.0264, 0.7355, 0.9469], ["F", "4e", 0.035, 0.596, 0.7301], ["F", "4e", 0.2574, 0.5445, 0.1724], ["F", "4e", 0.2701, 0.0309, 0.1372], ["F", "4e", 0.2852, 0.0504, 0.4559], ["F", "4e", 0.2918, 0.5528, 0.4165], ["F", "4e", 0.4796, 0.2355, 0.3576]]}}, "notes_on_the_results": {"notes": ["Through its 8 F, Y shares corners with 2 Y and 6 Ir. Through its 6 F, Ir shares corners with 6 Y.", "The relaxed crystal is itself among the listed phases, one built by analogy with a form of YPtF₇.", "The magnetic order is undecided, since the lowest states are too close to rank with confidence.", "The gap depends on the order: in r²SCAN and on the same k-points, another state, with a net moment of 1.0 μB per formula unit, has a gap that is 0.15 eV narrower.", "The band gap is direct, at Γ. The conduction bands are as low at the zone-boundary point k = (0.5, 0, 0), to within 0.01 eV. Here k is in the reciprocal axes of the conventional cell.", "Without a U, the gap in r²SCAN of a compound with moments on an open d shell can be several times too narrow.", "Spin–orbit coupling takes its largest spin moment from 0.51 to 0.07 μB.", "The two runs' gaps are 0.75 eV with the coupling and 0.67 eV without it, and the gap that is given adds that change to the ground state's own. With the coupling, single spins ended up to 50° from their starting order and axis, so its changes include that.", "With spin–orbit coupling, Ir's spin density can point many ways within each atom, and r²SCAN has no unique form for that. The run with it takes the locally collinear form, which follows the spin's direction at each point. The gap and Ir's spin can depend strongly on that choice, and on the code. The projected form, which is our DFT code's default and takes only the spin along one axis, tends to give narrower gaps, and the multicollinear form wider ones. None is known to be the most accurate. We haven't tested this form's energies or densities of states against another code."]}, "run_times": {"relaxation_and_ground_state": ["The learned potential PET-MAD, first guess at the structure, which DFT may not use (36 atoms): 16 s on 4 vCPUs (AMD EPYC).", "Our DFT code, r²SCAN single point, 22 runs: from 8 s (36 atoms, 36 k-points, light settings) to 87 s (36 atoms, 80 k-points, spin-polarised) on 16 vCPUs (AMD EPYC), summing to 13 min.", "Our DFT code, r²SCAN relaxation (36 atoms, 36 k-points, spin-polarised, 10 steps): 78 s on 16 vCPUs (AMD EPYC).", "Our DFT code, r²SCAN single point with band energies, 2 runs (36 atoms, 80 k-points, spin-polarised): 2.0 min (bands at 53 k-points) and 2.3 min (bands at 108 k-points) on 16 vCPUs (AMD EPYC).", "Our DFT code, r²SCAN single point with band energies (36 atoms, 32 k-points, bands at 13 k-points, spin-polarised): 35 s on 16 vCPUs (Intel Xeon).", "Our DFT code, r²SCAN+SOC single point with band energies (36 atoms, 32 k-points, bands at 13 k-points, with a search for the band edges over many further k-points): 3.7 min on 16 vCPUs (Intel Xeon).", "Together these used 6.1 vCPU-hours."]}}